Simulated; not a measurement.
{"conductor": "CoSi2 (fluorite)", "boundary": "Σ11 (113)[1-10] symmetric tilt boundary", "disorientation_deg": 50.5, "guest": "W in place of Co", "series": ["The resistance that guests add to the Σ11 (113)[1-10] symmetric tilt boundary of CoSi2 (fluorite)", "The resistance that W adds to conductors' grain boundaries"], "method": "Landauer transmission at zero bias between two semi-infinite perfect crystals, from plane-wave PAW DFT in our DFT code, in r²SCAN, PBEsol and LAK (the meta-GGA of Lebeda, Aschebrock and Kümmel), all on one structure. The junction's potential comes from a slab of 181 atoms, with about 15 Å or more of each crystal, k-points that span 38 Å or more, a Gaussian smearing of 0.1 eV and no search for lower electronic states. Each crystal's potential comes from a bulk run of its own. The plane waves fade out smoothly around 510 eV in r²SCAN, 390 eV in PBEsol and 570 eV in LAK. The conductance per area, G, is averaged over the electrons' energies at 300 K, with the atoms at rest, and is summed over 395 inequivalent k-points in r²SCAN, which the program refined. With G₁ and G₂ the perfect crystals' ballistic conductances, the specific resistance is 1/G − (1/G₁ + 1/G₂)/2, a formula that takes the arriving electrons' directions to be randomised. 1 fΩ m² is 10⁻¹⁵ Ω m². Those sizes and methods are of the cell with 2.13 guests per nm². The clean boundary has the same cutoffs, in its own repeat.", "structure_found_by": "The clean boundary is flat, ordered and at 0 K. 2,272 trials on interatomic potentials, ranked by the learned potential PET-MAD, proposed its forms, at the crystal's own composition. r²SCAN relaxed the best in a periodic bicrystal, whose boundaries are about 12 Å apart, and this is the lowest that ended soundly, or the simplest that ties with it. It was then set between two perfect crystals at r²SCAN's lattice, which were held at the offset of that bicrystal's grains, and r²SCAN relaxed the 18 Å between them again, in a slab with about 7 Å or more of each. At 1.07 guests per nm², a learned potential proposed the guest's sites, r²SCAN relaxed 11 of them, and the lowest sound one was taken. Each denser cell starts from that site in a smaller repeat, with no new search, so it needn't be the lowest form at its coverage, and whether it would form wasn't calculated. Every cell was relaxed as a bicrystal with guests at one of its two boundaries, whose grains could part and slide, and then between perfect crystals as the clean one was. The guests are an ordered array, and not a random one. The dilute guest had no moment over 0.1 μB, so no cell has spin.", "tests": "On 15 ordered grain boundaries in 11 conductors, 25 Å of each crystal in the slab changed the resistance by at most 0.5%. Relaxing a region about 10 Å thicker around each of those boundaries changed its resistance by at most 2%. As a second code, SIESTA with TBtrans repeated 200 of our smaller ordered boundaries in PBEsol, on the same structures and by the same formula. Of those, 95 had a guest, and 183 were drawn at random. It gave no result on 2 more. Our DFT code's whole resistance differed from SIESTA's by a median 1.3%, and by at most 20%. In seven null tests, in which the guest was the host's own atom in a shaken supercell, the resistance came within 1.5% of the clean boundary's, and our margin for a real change is twice that. Without the refined run, what the guests add in the main method moved by a median 0.2% of the clean boundary's resistance, and by at most 3%, in 51 cells of 19 cases. A null test at copper's coherent twin was then 3.6% off, so without that run the margin is 7% at a boundary that reflects under a tenth.", "lab_check": "We found no usable measurement of what a known amount of an impurity adds to a boundary's resistance. On elemental metals' clean boundaries this method missed its lab check, as in earlier studies, since real polycrystals resisted up to several times as much.", "the_dilute_site": {"about": "In r²SCAN, PBEsol and RPBE, on r²SCAN's structures, scaled to each method's lattice, at a fixed length and at 0 K. A negative energy favours the boundary over the guest's lowest such site in the bulk. In 20 tests, twice the area moved such an energy by about 0.04 eV on average (3 to 6% of the mean size), and by 0.2 eV at most. The lab check above isn't of these energies.", "sort": "in place of Co", "distance_from_the_boundary's_plane_A": 0.07, "segregation_energy_eV": {"r²SCAN": -1.88, "PBEsol": -1.72, "RPBE": -1.65}}, "by_coverage": [{"guests_per_nm2": 1.07, "guests'_spacing_along_their_rows_and_between_those_A": [8.4, 11.1], "doubts": ["Some of these results are doubtful; see the notes after them."], "results": {"r²SCAN": {"specific_resistance_fOhm_m2": 1.74, "conductance_per_fOhm_m2": 0.3342, "perfect_crystal's_ballistic_conductance_per_fOhm_m2": 0.802, "percent_of_channels_reflected": 58.3, "program's_estimate_of_the_k_sum's_error_in_the_conductance_percent": 0.5}, "PBEsol": {"specific_resistance_fOhm_m2": 1.66, "conductance_per_fOhm_m2": 0.3455, "perfect_crystal's_ballistic_conductance_per_fOhm_m2": 0.811, "percent_of_channels_reflected": 57.4, "program's_estimate_of_the_k_sum's_error_in_the_conductance_percent": 0.5}, "LAK": {"specific_resistance_fOhm_m2": 1.83, "conductance_per_fOhm_m2": 0.3239, "perfect_crystal's_ballistic_conductance_per_fOhm_m2": 0.794, "percent_of_channels_reflected": 59.2, "program's_estimate_of_the_k_sum's_error_in_the_conductance_percent": 0.5}}, "clean_boundary's_specific_resistance_fOhm_m2": {"r²SCAN": 1.99, "PBEsol": 1.87, "LAK": 2.06}, "added_resistance_fOhm_m2": {"r²SCAN": -0.24, "PBEsol": -0.21, "LAK": -0.23}, "added_as_percent_of_the_clean": {"r²SCAN": -12, "PBEsol": -11, "LAK": -11}, "agreement": "All 3 methods with a value have it lower the resistance, by 11% to 12%.", "in_r²SCAN": {"guest's_neighbours_within_1.25_times_its_shortest_bonds_A": {"Si": [2.48, 2.53, 2.55, 2.55, 2.56, 2.58, 2.64, 2.67, 2.69], "Co": [2.76]}, "widening_over_the_clean_boundary_A": 0.07, "grains'_slide_from_the_start_A": 0.02, "largest_change_in_a_distance_under_3.5_A_from_the_start_A": 0.03, "guest's_Bader_charge_e": "left out, as the program doubted its basins"}, "notes_on_the_results": {"doubts": ["In r²SCAN and PBEsol and LAK this cell or the clean one lacks the second, refined self-consistent run, so their difference is less sure."]}}, {"guests_per_nm2": 2.13, "guests'_spacing_along_their_rows_and_between_those_A": [6.5, 7.2], "doubts": ["Some of these results are doubtful; see the notes after them."], "results": {"r²SCAN": {"specific_resistance_fOhm_m2": 1.83, "conductance_per_fOhm_m2": 0.3252, "perfect_crystal's_ballistic_conductance_per_fOhm_m2": 0.802, "percent_of_channels_reflected": 59.5, "program's_estimate_of_the_k_sum's_error_in_the_conductance_percent": 0.6}, "PBEsol": {"specific_resistance_fOhm_m2": 1.74, "conductance_per_fOhm_m2": 0.3367, "perfect_crystal's_ballistic_conductance_per_fOhm_m2": 0.81, "percent_of_channels_reflected": 58.4, "program's_estimate_of_the_k_sum's_error_in_the_conductance_percent": 0.6}, "LAK": {"specific_resistance_fOhm_m2": 1.93, "conductance_per_fOhm_m2": 0.3143, "perfect_crystal's_ballistic_conductance_per_fOhm_m2": 0.796, "percent_of_channels_reflected": 60.5, "program's_estimate_of_the_k_sum's_error_in_the_conductance_percent": 0.6}}, "clean_boundary's_specific_resistance_fOhm_m2": {"r²SCAN": 1.99, "PBEsol": 1.87, "LAK": 2.06}, "added_resistance_fOhm_m2": {"r²SCAN": -0.16, "PBEsol": -0.14, "LAK": -0.14}, "added_as_percent_of_the_clean": {"r²SCAN": -8, "PBEsol": -7, "LAK": -7}, "agreement": "All 3 methods with a value have it lower the resistance, by 7% to 8%.", "in_r²SCAN": {"guest's_neighbours_within_1.25_times_its_shortest_bonds_A": {"Si": [2.46, 2.53, 2.54, 2.55, 2.57, 2.6, 2.61, 2.67, 2.69], "Co": [2.75]}, "widening_over_the_clean_boundary_A": 0.14, "grains'_slide_from_the_start_A": 0.07, "largest_change_in_a_distance_under_3.5_A_from_the_start_A": 0.26, "guest's_Bader_charge_e": 0.12}, "notes_on_the_results": {"doubts": ["In r²SCAN and PBEsol and LAK this cell or the clean one lacks the second, refined self-consistent run, so their difference is less sure."]}}], "the_boundary": {"about": "In r²SCAN, for the clean boundary in the periodic bicrystal. A bond joins unlike atoms within 2.88 Å. An atom is disturbed if its neighbours lie, as a root mean square, over a tenth of the shortest bond from their places in either grain.", "lattice_constants_A": [5.316, 5.316, 5.316], "energy_J_m2": 1.024, "excess_volume_A3_per_A2": 0.06, "repeat's_area_A2": 46.9, "the_boundary's_plane_is": "no mirror or glide plane", "disturbed_atoms_per_nm2": 44.8, "net_bonds_missing_per_nm2": -2.1, "shortest_distances_A": {"bicrystal": {"Co–Co": 2.54, "Co–Si": 2.19, "Si–Si": 2.24}, "bulk": {"Co–Co": 3.76, "Co–Si": 2.3, "Si–Si": 2.66}}}, "structure_at_2.13_guests_per_nm2": {"guest's_place_among_the_atoms_between_counted_from_0": 33, "repeat_in_the_plane_A": [[7.5173, 0.0, 0.0], [1.8793, 6.233, 0.0]], "lower_crystal": {"fills_the_heights_below_A": 2.796, "vectors_A": [[-3.7587, 0.0, 0.0], [1.8793, -6.233, 0.0], [1.8793, -2.8332, 1.6027]], "atoms_A": [["Co", 1.882, 0.639, 0.392], ["Si", 1.882, 1.772, 2.396], ["Si", 1.882, 4.039, 6.402]]}, "atoms_between_A": [["Si", 3.763, 3.466, 3.197], ["Si", 7.518, 3.473, 3.205], ["Co", 7.517, 1.201, 3.594], ["Co", 3.764, 1.197, 3.592], ["Si", 5.644, 5.166, 4.004], ["Si", 1.879, 5.171, 4.002], ["Si", 5.641, 0.641, 4.798], ["Si", 1.882, 0.621, 4.771], ["Co", 3.761, 4.595, 5.209], ["Co", 7.52, 4.609, 5.228], ["Si", 7.512, 2.336, 5.587], ["Si", 3.77, 2.329, 5.589], ["Si", 1.883, 4.034, 6.41], ["Si", 5.637, 4.053, 6.43], ["Co", 1.884, 1.737, 6.762], ["Co", 5.641, 1.766, 6.81], ["Si", 3.754, 5.72, 7.206], ["Si", 7.516, 5.729, 7.235], ["Si", 7.522, 1.185, 7.969], ["Si", 3.762, 1.203, 7.999], ["Co", 1.897, 5.157, 8.473], ["Co", 5.612, 5.201, 8.49], ["Si", 1.908, 2.859, 8.684], ["Si", 5.634, 2.907, 8.772], ["Si", 7.454, 4.62, 9.602], ["Si", 3.818, 4.598, 9.674], ["Co", 7.571, 2.357, 9.977], ["Co", 3.745, 2.319, 10.056], ["Si", 7.513, 0.087, 10.41], ["Si", 5.619, 6.187, 10.605], ["Co", 1.881, 3.965, 10.754], ["Si", 5.664, 1.73, 10.987], ["Si", 1.871, 1.563, 11.006], ["W", 7.638, 5.602, 12.083], ["Co", 3.465, 5.66, 12.152], ["Si", 3.617, 3.286, 12.181], ["Si", 7.493, 3.15, 12.189], ["Si", 5.654, 1.619, 13.287], ["Si", 1.848, 1.534, 13.299], ["Si", 5.606, 6.109, 13.63], ["Si", 1.863, 6.179, 13.84], ["Co", 3.737, 2.238, 14.195], ["Co", 7.533, 2.23, 14.299], ["Si", 3.746, 4.522, 14.507], ["Si", 7.538, 4.515, 14.537], ["Si", 5.619, 2.823, 15.471], ["Si", 1.89, 2.834, 15.494], ["Co", 5.626, 5.096, 15.697], ["Co", 1.909, 5.092, 15.794], ["Si", 3.765, 1.113, 16.225], ["Si", 7.515, 1.109, 16.289], ["Si", 7.507, 5.644, 16.978], ["Si", 3.781, 5.641, 17.014], ["Co", 5.629, 1.682, 17.441], ["Co", 1.892, 1.668, 17.448], ["Si", 5.639, 3.972, 17.784], ["Si", 1.884, 3.955, 17.817], ["Si", 7.517, 2.257, 18.633], ["Si", 3.763, 2.257, 18.637], ["Co", 3.767, 4.52, 19.019], ["Co", 7.514, 4.526, 19.001], ["Si", 5.64, 0.554, 19.436], ["Si", 1.884, 0.548, 19.445], ["Si", 5.643, 5.09, 20.22], ["Si", 1.88, 5.091, 20.218], ["Co", 7.52, 1.124, 20.631], ["Co", 3.762, 1.122, 20.633], ["Si", 3.764, 3.39, 21.03], ["Si", 7.518, 3.395, 21.021]], "upper_crystal": {"fills_the_heights_above_A": 21.428, "vectors_A": [[3.7587, 0.0, 0.0], [-1.8793, 6.233, 0.0], [-1.8793, 2.8332, 1.6027]], "atoms_A": [["Co", 7.52, 5.662, 12.613], ["Si", 7.52, 4.528, 14.616], ["Si", 7.52, 2.262, 18.623]]}}, "run_times": ["r²SCAN relaxation between two leads, in our DFT code (121 atoms): 16 s on one H200.", "r²SCAN relaxation of a bicrystal and its third vector, in our DFT code, 2 runs (90 to 180 atoms): 60 to 103 s each on 32 vCPUs (AMD EPYC).", "r²SCAN relaxation of a bicrystal and its third vector, in our DFT code, 2 runs (90 to 180 atoms): 11 to 14 s each on one H200.", "r²SCAN relaxation between two leads, in our DFT code, 2 runs (121 to 242 atoms): 162 to 378 s each on 32 vCPUs (AMD EPYC, Intel Xeon).", "r²SCAN transmission in our DFT code (362 atoms): 355 s on one H100.", "PBEsol transmission in our DFT code (362 atoms): 319 s on one H100.", "LAK transmission in our DFT code (362 atoms): 421 s on one H100.", "r²SCAN transmission in our DFT code, 2 runs (181 atoms): 1,387 to 3,179 s each on 32 vCPUs (AMD EPYC, Intel Xeon).", "PBEsol transmission in our DFT code, 2 runs (181 atoms): 1,175 to 5,811 s each on 32 vCPUs (AMD EPYC, Intel Xeon).", "LAK transmission in our DFT code, 2 runs (181 atoms): 1,743 to 3,809 s each on 32 vCPUs (AMD EPYC)."]}